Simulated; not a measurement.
{"step": "Al(CH3CH(CH2)CH3)(CH2CHCH2)* → Al(CH2CHCH2)* + CH3CH(CH2)CH3*", "abbreviations": {"CH3CH(CH2)CH3": "isobutyl, C4H9"}, "face": "CoAl(110)", "about": "Part of a network of reactions for the thermal atomic layer deposition of CoAl on itself. The slab was cut from the crystal at rev-vdW-DF2's lattice (a = 2.839 Å), and is 6.2 Å thick, with its lowest 50% of atoms held and Al and Co outermost. It's the face that NiAl and RhAl have lowest in rev-vdW-DF2, and its surface energy is 5% above that of CoAl's own lowest, (210), at the middle of the film's range of chemical potentials. In rev-vdW-DF2's tests of this slab with Cl, CO and an adatom, a finer k-mesh than the energies' moved an energy of adsorption by up to 0.02 eV (0.8%), a wider cell (where the site was the same) by 0.006 eV (0.3%), and more held layers by 0.04 eV (1.9%), where the percentages are of those energies' mean size. The clean slab has no moment in rev-vdW-DF2, but r²SCAN+rVV10 has a magnetic state that is 41 meV an atom lower, which isn't used.", "method": "Plane-wave PAW DFT in our DFT code. rev-vdW-DF2 made the structures and vibrations, from starts that learned potentials proposed, and r²SCAN+rVV10, optB88-vdW and RPBE are single points on those structures. optB88-vdW is close kin to rev-vdW-DF2, so their agreement shows little, and RPBE has no dispersion, so it binds large fragments too weakly. A star marks what is adsorbed. Each fragment is alone in its cell on a clean face, where a film that grows is crowded and rough. Energies are electronic, with no zero-point energy unless they say so. The slab is Al32Co32, with its lowest 32 atoms held, in a cell of 0.91 nm² by 25 Å, with a dipole correction. Its k-mesh is 2×2 shifted for structures and 3×3 shifted for energies, which are extrapolated from a Gaussian smearing of 0.2 eV. Each energy had a search for lower electronic states. rev-vdW-DF2's also tested for a magnet, and the other methods have spin only where it found one. Wavenumbers are with the slab held still, so by the reduced mass the stretch of a bond to one of its atoms is too low, by up to about half where that atom is much the lighter. Reactants and products are each at their lowest found, and apart, from runs that aren't among those timed here. Atoms count as bonded within 1.22 times the sum of their covalent radii plus 0.1 Å, and hollows of different stacking aren't told apart.", "search": "The learned potential PET-MAD began 18 scans and 40 guesses with the bonds half made, and refined the lowest, which it also tried at 24 other places. Another learned potential climbed from 32 copies of the lowest tops. DFT tried 4 of the lowest paths, and a lower one may exist. Moves between sites and conformers are taken to be faster than the step. One calculator jumped between all these structures, which is the likely cause of any warning on its trajectory's energy.", "known_errors": ["Against 15 barriers of small molecules on Ru, Rh, Ir and NiAl, derived from measurements (three are those of functionals that match molecular beams, one of them RPBE), the mean absolute error was 0.41 eV (46% of the mean size) in rev-vdW-DF2, 0.50 (55%) in r²SCAN+rVV10, 0.35 (39%) in optB88-vdW and 0.16 (18%) in RPBE. On average rev-vdW-DF2 put the 7 from the gas 0.56 eV (77%) too low, the 5 splittings on the surface 0.29 eV (31%) too low and the 3 recombinations 0.28 eV (22%) too high. In rev-vdW-DF2, 29 differences between them of over 0.2 eV (0.87 on average) were 58% off, and 86% had the right sign. So rev-vdW-DF2 missed our pass mark (0.2 eV and 25%, with differences under 50% off and 85% right in sign). RPBE met it. Trends between faces are barely tested. No measured case had a halogen, a precursor or a large ligand, or was on Mo or a silicide.", "In all 26 whole reactions that were checked against tabulated enthalpies (of metal halides, carbonyls and RuO₄), all four methods put the way from the gaseous precursor to the film too far uphill, by a mean 1.6 to 1.9 eV a molecule (47% to 57% of the mean size). Their spread doesn't show this error, and how it's shared among the steps is unknown.", "A random 162 steps were searched again on PET-MAD alone, about three times as hard and from another seed. In rev-vdW-DF2 its top was over 0.1 eV lower (about 14% of a typical barrier) in 24, and that much higher in 11. Only 10 of the lower ones were converged saddles that lead to the products, and those were at most 0.5 eV lower.", "As a test of the program alone, VASP made r²SCAN+rVV10 single points on the same structures for 1099 steps of smaller fragments without spin. Its barriers differed from our DFT code's by a mean 0.004 eV (0.6% of their mean size), and by at most 0.03."], "outcome": "The top is a saddle that was converged on DFT's forces, with a negative curvature along its mode. DFT relaxations from its two sides gave the structures before and after it. Those could stop at 0.05 eV/Å, so either may be a shelf and no true minimum.", "top_above_the_reactants_eV": {"rev-vdW-DF2": 1.08, "r²SCAN+rVV10": 1.0, "optB88-vdW": 1.17, "RPBE": 1.51, "range": "0.51 eV, 43% of their mean size (0.17 eV without RPBE)"}, "reaction_energy_eV": {"rev-vdW-DF2": 0.17, "r²SCAN+rVV10": 0.01, "optB88-vdW": 0.34, "RPBE": 0.55, "range": "0.54 eV, 202% of their mean size (0.33 eV without RPBE)", "signs": "too near zero to tell"}, "rates": {"about": "By transition-state theory, at kT/h over the highest in free energy of the top and the two sides, with no tunnelling, diffusion or count of equivalent paths. Where two fragments meet, a constant is per site, and is to be multiplied by both coverages. The adsorbate's atoms vibrate harmonically on a rigid slab, with imaginary modes and those under 50 cm⁻¹ raised to that, which understates the entropy of what is loosely bound.", "°C": [200, 300, 400], "forward": {"rev-vdW-DF2_zero_point_change_to_the_top_eV": -0.12, "rev-vdW-DF2_prefactor_over_the_top_at_300_°C_per_s": "5.0e+11", "log10_rate_constant_per_s": {"rev-vdW-DF2": [1.5, 3.3, 4.5], "r²SCAN+rVV10": [2.3, 3.9, 5.1], "optB88-vdW": [0.4, 2.4, 3.8], "RPBE": [-3.1, -0.5, 1.3], "range": [5.4, 4.4, 3.8], "range_without_RPBE": [1.9, 1.5, 1.3]}}, "backward": {"rev-vdW-DF2_zero_point_change_to_the_top_eV": 0.0, "rev-vdW-DF2_prefactor_over_the_top_at_300_°C_per_s": "1.8e+12", "log10_rate_constant_per_s": {"rev-vdW-DF2": [2.6, 4.3, 5.4], "r²SCAN+rVV10": [1.7, 3.5, 4.8], "optB88-vdW": [3.3, 4.9, 6.0], "RPBE": [2.0, 3.8, 5.1], "range": [1.6, 1.4, 1.2], "range_without_RPBE": [1.6, 1.4, 1.2]}}}, "in_rev-vdW-DF2": {"apart": {"Al(CH3CH(CH2)CH3)(CH2CHCH2)*": "Al to 2 Al and 2 Co; C to 1 Co (×3)", "Al(CH2CHCH2)*": "Al to 2 Al and 2 Co; C to 1 Al and 2 Co; H to 1 Co; C to 1 Co", "CH3CH(CH2)CH3*": "C to 1 Al and 2 Co"}, "along_the_path": {"before": {"eV_against_the_top_on_the_structures_mesh": -1.02, "parting_Al1–C2_Å": 2.0, "bonded": "Al to 1 Al and 1 Co; C to 1 Co; C to 1 Al and 2 Co; H to 1 Co"}, "top": {"eV_against_the_top_on_the_structures_mesh": 0.0, "parting_Al1–C2_Å": 2.59, "bonded": "Al to 2 Al and 2 Co; C to 1 Al and 1 Co; H to 1 Co (×2); C to 1 Co; C to 1 Al and 2 Co"}, "after": {"eV_against_the_top_on_the_structures_mesh": -0.5, "parting_Al1–C2_Å": 3.68, "bonded": "Al to 2 Al and 2 Co; C to 1 Co (×2); C to 1 Al and 2 Co; H to 1 Co"}}, "at_the_top": {"bonds_to_the_slab_Å": {"Al1–Co(s)": [2.24, 2.74], "Al1–Al(s)": [2.56, 3.14], "C2–Co(s)": [2.31], "C2–Al(s)": [2.39], "H3–Co(s)": [1.71], "C18–Co(s)": [2.12], "C20–Co(s)": [2.09, 2.14], "C20–Al(s)": [2.36], "H22–Co(s)": [1.72]}, "own_bonds_Å": {"C2–H3": 1.18, "C2–C5": 1.56, "C5–C7": 1.53, "C5–C11": 1.53, "Al1–C15": 1.98, "C15–C18": 1.51, "C18–C20": 1.45, "C20–H22": 1.18}, "bader_charge_e": -0.2, "bader_charges_e": {"Al1": 1.69, "C2": -0.65, "C5": 0.07, "C7": -0.0, "C11": 0.02, "C15": -0.62, "C18": -0.14, "C20": -0.44}, "work_function_eV": {"clean": 5.0, "with_it": 3.78}, "d_band_centre_of_the_bonded_atoms_when_clean_eV": -0.72, "largest_move_of_a_slab_atom_Å": 0.29, "wavenumbers_cm-1": "97i 54 71 74 114 130 159 187 219 221 233 265 293 314 340 382 411 421 478 492 554 606 636 739 774 815 883 889 913 934 958 990 1029 1053 1108 1109 1143 1168 1176 1181 1291 1293 1302 1337 1358 1376 1385 1416 1434 1439 1451 1464 2086 2146 2852 2854 2859 2894 2921 2935 2960 2962 2984 2990 2999 3007", "structure_Å": "Al1 0.00 0.00 1.81; C2 2.24 -1.28 1.92; H3 3.17 -1.90 1.54; H4 1.77 -2.13 2.45; C5 2.93 -0.33 2.95; H6 3.48 0.44 2.37; C7 1.98 0.40 3.90; H8 2.56 1.01 4.62; H9 1.36 -0.29 4.48; H10 1.32 1.12 3.37; C11 3.96 -1.11 3.77; H12 4.54 -0.44 4.43; H13 3.46 -1.87 4.40; H14 4.67 -1.63 3.11; C15 -1.15 -0.94 3.12; H16 -1.63 -0.31 3.88; H17 -0.58 -1.75 3.62; C18 -2.13 -1.48 2.11; H19 -3.15 -1.08 2.23; C20 -2.03 -2.83 1.58; H21 -1.28 -3.45 2.10; H22 -3.06 -3.40 1.63; Al(s) -2.36 0.95 -0.03; Al(s) 0.97 -1.42 -0.09; Co(s) 0.09 0.97 -0.20; Co(s) -1.55 -1.46 0.07; Co(s) 3.35 -1.46 -0.10; Al(s) -0.64 -3.76 -0.09; Co(s) -3.14 -3.59 -0.08"}}, "run_times": ["a search for a fragment's poses with the learned potential PET-MAD (86 atoms): 779 s on 16 vCPUs (AMD EPYC).", "a search for a step's saddles with the learned potential PET-MAD (86 atoms): 2,431 s on 16 vCPUs (Intel Xeon).", "rev-vdW-DF2 search for a saddle and its ends in our DFT code, with the learned potential PET-MAD choosing the steps, 2 runs (86 atoms): 606 to 655 s each on 16 vCPUs (AMD EPYC, Intel Xeon).", "rev-vdW-DF2 relaxation of a slab in our DFT code (64 atoms): 17 s on 16 vCPUs (AMD EPYC).", "rev-vdW-DF2 single point on a slab in our DFT code, with a search for lower electronic states, 3 runs (64 to 86 atoms): 11 to 312 s each on 16 vCPUs (AMD EPYC).", "r²SCAN+rVV10 single point on a slab in our DFT code, with a search for lower electronic states, 2 runs (64 to 86 atoms): 66 to 92 s each on 16 vCPUs (AMD EPYC).", "optB88-vdW single point on a slab in our DFT code, with a search for lower electronic states, 2 runs (64 to 86 atoms): 23 to 32 s each on 16 vCPUs (AMD EPYC).", "RPBE single point on a slab in our DFT code, with a search for lower electronic states, 2 runs (64 to 86 atoms): 18 to 25 s each on 16 vCPUs (AMD EPYC).", "searches for saddles and their ends with a learned potential, and not DFT (86 atoms): 10 s on one shared H100.", "rev-vdW-DF2 force constants of an adsorbate by finite differences in our DFT code, 4 runs (86 atoms): 270 to 501 s each on 16 vCPUs (AMD EPYC, Intel Xeon)."]}